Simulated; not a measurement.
{"series": "Core levels after adsorption of aniline on amorphous SiO₂", "what_changes": "how the surface is ended", "about": "These values are gathered from the members' own records, and the series may have further members that aren't given here. A pair of members is compared in the methods that have both. The methods disagree on it if two put it in opposite orders, each by more than any stated margin, and it's otherwise too close to tell if one is within that margin. Signs are counted likewise. A percentage is null where the mean size is within the margin. Agreement between methods doesn't show that they're right.", "quantities": [{"quantity": "N 1s binding energy from the clean face's vacuum level, in eV", "methods_and_checks": ["Plane-wave PAW DFT in VASP 6.6.1, as the difference of total energies with and without a core hole, corrected on a surface for the hole's periodic images. Each functional takes the same structure, which r²SCAN+rVV10 in our DFT code relaxed, mostly from a learned potential's proposal. Each element's binding energies are tied to one measured line, so the functionals' agreement on their size shows little, and it's their changes between members that test them. The runs have a frozen core, and on our test molecules r²SCAN's 2p shifts of Al, Si, P and S were on average 6 to 7% larger than all-electron PySCF's, by up to 0.6 eV, and some metals' were off by as large a share or more. A small shift whose initial- and final-state parts nearly cancel can be off by a larger one. A member with unlike atoms of an element gives the sort that its note names. Unless the quantity names an element, that atom can be of another element from one member to the next, as the one that binds comes first. Outside metals each face has its own zero, its vacuum level, so a change of binding energy between faces includes that of their potentials, and spectra wouldn't show it as it stands. Members can differ in their site and coverage, and their own records have the known errors."], "members": [{"member": "amorphous SiO₂ with 4.1 Si–CH₃ per nm²", "note": "1s of N in aniline (which has no bond to the surface), bonded to 2 H and C; its sort is unchecked against measurements", "r²SCAN": 403.64, "HSE06": 403.63, "PBEsol": 403.6}, {"member": "amorphous SiO₂ with 4.1 OH per nm²", "note": "1s of N in aniline (which has no bond to the surface), bonded to 2 H and C; its sort is unchecked against measurements", "r²SCAN": 405.3, "HSE06": 405.3, "PBEsol": 405.28}, {"member": "dried amorphous SiO₂, with strained, exposed Si and 1.4 free OH per nm²", "note": "1s of N in aniline, bonded to 2 H and C, and to Si of the surface; its sort is unchecked against measurements", "r²SCAN": 407.62, "HSE06": 407.69, "PBEsol": 407.57}], "agreement": {"margin": 0.1, "all methods": {"on_each_member's_sign": {"agree": 3, "disagree": 0}, "on_each_pair's_order": {"agree": 3, "disagree": 0}}, "HSE06 against r²SCAN": {"on_each_member's_sign": {"agree": 3, "disagree": 0}, "on_each_pair's_order": {"agree": 3, "disagree": 0}, "mean_difference": 0.02, "mean_absolute_difference_as_percent_of_the_mean_size": 0.0, "mean_absolute_difference_in_changes_between_members_as_percent_of_their_mean_size": 2.0}, "PBEsol against r²SCAN": {"on_each_member's_sign": {"agree": 3, "disagree": 0}, "on_each_pair's_order": {"agree": 3, "disagree": 0}, "mean_difference": -0.0367, "mean_absolute_difference_as_percent_of_the_mean_size": 0.0, "mean_absolute_difference_in_changes_between_members_as_percent_of_their_mean_size": 0.8}}}, {"quantity": "shift from free aniline's N bonded to 2 H and C, in eV", "methods_and_checks": ["Plane-wave PAW DFT in VASP 6.6.1, as the difference of total energies with and without a core hole, corrected on a surface for the hole's periodic images. Each functional takes the same structure, which r²SCAN+rVV10 in our DFT code relaxed, mostly from a learned potential's proposal. Each element's binding energies are tied to one measured line, so the functionals' agreement on their size shows little, and it's their changes between members that test them. The runs have a frozen core, and on our test molecules r²SCAN's 2p shifts of Al, Si, P and S were on average 6 to 7% larger than all-electron PySCF's, by up to 0.6 eV, and some metals' were off by as large a share or more. A small shift whose initial- and final-state parts nearly cancel can be off by a larger one. A member with unlike atoms of an element gives the sort that its note names. Unless the quantity names an element, that atom can be of another element from one member to the next, as the one that binds comes first. Outside metals each face has its own zero, its vacuum level, so a change of binding energy between faces includes that of their potentials, and spectra wouldn't show it as it stands. Members can differ in their site and coverage, and their own records have the known errors."], "members": [{"member": "amorphous SiO₂ with 4.1 Si–CH₃ per nm²", "note": "1s of N in aniline (which has no bond to the surface), bonded to 2 H and C; counted from free aniline's N bonded to 2 H and C; its sort is unchecked against measurements", "r²SCAN": -1.64, "HSE06": -1.65, "PBEsol": -1.71}, {"member": "amorphous SiO₂ with 4.1 OH per nm²", "note": "1s of N in aniline (which has no bond to the surface), bonded to 2 H and C; counted from free aniline's N bonded to 2 H and C; its sort is unchecked against measurements", "r²SCAN": 0.02, "HSE06": 0.02, "PBEsol": -0.03}, {"member": "dried amorphous SiO₂, with strained, exposed Si and 1.4 free OH per nm²", "note": "1s of N in aniline, bonded to 2 H and C, and to Si of the surface; counted from free aniline's N bonded to 2 H and C; its sort is unchecked against measurements", "r²SCAN": 2.34, "HSE06": 2.42, "PBEsol": 2.26}], "agreement": {"margin": 0.1, "all methods": {"on_each_member's_sign": {"agree": 2, "disagree": 0, "too_close_to_tell": 1}, "on_each_pair's_order": {"agree": 3, "disagree": 0}}, "HSE06 against r²SCAN": {"on_each_member's_sign": {"agree": 2, "disagree": 0, "too_close_to_tell": 1}, "on_each_pair's_order": {"agree": 3, "disagree": 0}, "mean_difference": 0.0233, "mean_absolute_difference_as_percent_of_the_mean_size": 2.3, "mean_absolute_difference_in_changes_between_members_as_percent_of_their_mean_size": 2.3}, "PBEsol against r²SCAN": {"on_each_member's_sign": {"agree": 2, "disagree": 0, "too_close_to_tell": 1}, "on_each_pair's_order": {"agree": 3, "disagree": 0}, "mean_difference": -0.0667, "mean_absolute_difference_as_percent_of_the_mean_size": 5.0, "mean_absolute_difference_in_changes_between_members_as_percent_of_their_mean_size": 0.8}}}, {"quantity": "C 1s binding energy from the clean face's vacuum level, in eV", "methods_and_checks": ["Plane-wave PAW DFT in VASP 6.6.1, as the difference of total energies with and without a core hole, corrected on a surface for the hole's periodic images. Each functional takes the same structure, which r²SCAN+rVV10 in our DFT code relaxed, mostly from a learned potential's proposal. Each element's binding energies are tied to one measured line, so the functionals' agreement on their size shows little, and it's their changes between members that test them. The runs have a frozen core, and on our test molecules r²SCAN's 2p shifts of Al, Si, P and S were on average 6 to 7% larger than all-electron PySCF's, by up to 0.6 eV, and some metals' were off by as large a share or more. A small shift whose initial- and final-state parts nearly cancel can be off by a larger one. A member with unlike atoms of an element gives the sort that its note names. Unless the quantity names an element, that atom can be of another element from one member to the next, as the one that binds comes first. Outside metals each face has its own zero, its vacuum level, so a change of binding energy between faces includes that of their potentials, and spectra wouldn't show it as it stands. Members can differ in their site and coverage, and their own records have the known errors."], "members": [{"member": "amorphous SiO₂ with 4.1 Si–CH₃ per nm²", "note": "1s of C in aniline (which has no bond to the surface), bonded to N and 2 C; its sort is unchecked against measurements", "r²SCAN": 290.1, "HSE06": 290.16, "PBEsol": 290.1}, {"member": "amorphous SiO₂ with 4.1 OH per nm²", "note": "1s of C in aniline (which has no bond to the surface), bonded to 2 C and N; its sort is unchecked against measurements", "r²SCAN": 291.22, "HSE06": 291.27, "PBEsol": 291.24}, {"member": "dried amorphous SiO₂, with strained, exposed Si and 1.4 free OH per nm²", "note": "1s of C in aniline, bonded to 2 C and N; its sort is unchecked against measurements", "r²SCAN": 292.13, "HSE06": 292.19, "PBEsol": 292.14}], "agreement": {"margin": 0.1, "all methods": {"on_each_member's_sign": {"agree": 3, "disagree": 0}, "on_each_pair's_order": {"agree": 3, "disagree": 0}}, "HSE06 against r²SCAN": {"on_each_member's_sign": {"agree": 3, "disagree": 0}, "on_each_pair's_order": {"agree": 3, "disagree": 0}, "mean_difference": 0.0567, "mean_absolute_difference_as_percent_of_the_mean_size": 0.0, "mean_absolute_difference_in_changes_between_members_as_percent_of_their_mean_size": 0.5}, "PBEsol against r²SCAN": {"on_each_member's_sign": {"agree": 3, "disagree": 0}, "on_each_pair's_order": {"agree": 3, "disagree": 0}, "mean_difference": 0.01, "mean_absolute_difference_as_percent_of_the_mean_size": 0.0, "mean_absolute_difference_in_changes_between_members_as_percent_of_their_mean_size": 1.0}}}, {"quantity": "shift from free aniline's C bonded to N and 2 C, in eV", "methods_and_checks": ["Plane-wave PAW DFT in VASP 6.6.1, as the difference of total energies with and without a core hole, corrected on a surface for the hole's periodic images. Each functional takes the same structure, which r²SCAN+rVV10 in our DFT code relaxed, mostly from a learned potential's proposal. Each element's binding energies are tied to one measured line, so the functionals' agreement on their size shows little, and it's their changes between members that test them. The runs have a frozen core, and on our test molecules r²SCAN's 2p shifts of Al, Si, P and S were on average 6 to 7% larger than all-electron PySCF's, by up to 0.6 eV, and some metals' were off by as large a share or more. A small shift whose initial- and final-state parts nearly cancel can be off by a larger one. A member with unlike atoms of an element gives the sort that its note names. Unless the quantity names an element, that atom can be of another element from one member to the next, as the one that binds comes first. Outside metals each face has its own zero, its vacuum level, so a change of binding energy between faces includes that of their potentials, and spectra wouldn't show it as it stands. Members can differ in their site and coverage, and their own records have the known errors."], "members": [{"member": "amorphous SiO₂ with 4.1 Si–CH₃ per nm²", "note": "1s of C in aniline (which has no bond to the surface), bonded to N and 2 C; counted from free aniline's C bonded to N and 2 C; its sort is unchecked against measurements", "r²SCAN": -1.24, "HSE06": -1.25, "PBEsol": -1.3}, {"member": "amorphous SiO₂ with 4.1 OH per nm²", "note": "1s of C in aniline (which has no bond to the surface), bonded to 2 C and N; counted from free aniline's C bonded to N and 2 C; its sort is unchecked against measurements", "r²SCAN": -0.11, "HSE06": -0.14, "PBEsol": -0.16}, {"member": "dried amorphous SiO₂, with strained, exposed Si and 1.4 free OH per nm²", "note": "1s of C in aniline, bonded to 2 C and N; counted from free aniline's C bonded to N and 2 C; its sort is unchecked against measurements", "r²SCAN": 0.79, "HSE06": 0.78, "PBEsol": 0.74}], "agreement": {"margin": 0.1, "all methods": {"on_each_member's_sign": {"agree": 3, "disagree": 0}, "on_each_pair's_order": {"agree": 3, "disagree": 0}}, "HSE06 against r²SCAN": {"on_each_member's_sign": {"agree": 3, "disagree": 0}, "on_each_pair's_order": {"agree": 3, "disagree": 0}, "mean_difference": -0.0167, "mean_absolute_difference_as_percent_of_the_mean_size": 2.3, "mean_absolute_difference_in_changes_between_members_as_percent_of_their_mean_size": 1.0}, "PBEsol against r²SCAN": {"on_each_member's_sign": {"agree": 3, "disagree": 0}, "on_each_pair's_order": {"agree": 3, "disagree": 0}, "mean_difference": -0.0533, "mean_absolute_difference_as_percent_of_the_mean_size": 7.5, "mean_absolute_difference_in_changes_between_members_as_percent_of_their_mean_size": 0.5}}}, {"quantity": "shift from free aniline's C bonded to H and 2 C, in eV", "methods_and_checks": ["Plane-wave PAW DFT in VASP 6.6.1, as the difference of total energies with and without a core hole, corrected on a surface for the hole's periodic images. Each functional takes the same structure, which r²SCAN+rVV10 in our DFT code relaxed, mostly from a learned potential's proposal. Each element's binding energies are tied to one measured line, so the functionals' agreement on their size shows little, and it's their changes between members that test them. The runs have a frozen core, and on our test molecules r²SCAN's 2p shifts of Al, Si, P and S were on average 6 to 7% larger than all-electron PySCF's, by up to 0.6 eV, and some metals' were off by as large a share or more. A small shift whose initial- and final-state parts nearly cancel can be off by a larger one. A member with unlike atoms of an element gives the sort that its note names. Unless the quantity names an element, that atom can be of another element from one member to the next, as the one that binds comes first. Outside metals each face has its own zero, its vacuum level, so a change of binding energy between faces includes that of their potentials, and spectra wouldn't show it as it stands. Members can differ in their site and coverage, and their own records have the known errors."], "members": [{"member": "amorphous SiO₂ with 4.1 Si–CH₃ per nm²", "note": "1s of C in aniline (which has no bond to the surface), bonded to H and 2 C; counted from free aniline's C bonded to H and 2 C (the one at 289.86 eV in r²SCAN, 1.39 and 1.40 Å from its heavy neighbours); its sort is unchecked against measurements. Of its like atoms that share a line, only the one with the hole gives the shift. They differ in the gas, so a step to another member can include a change of atom.", "r²SCAN": -1.15, "HSE06": -1.17, "PBEsol": -1.21}, {"member": "amorphous SiO₂ with 4.1 OH per nm²", "note": "1s of C in aniline (which has no bond to the surface), bonded to H and 2 C; counted from free aniline's C bonded to H and 2 C (the one at 290.07 eV in r²SCAN, 1.39 and 1.39 Å from its heavy neighbours); its sort is unchecked against measurements. Of its like atoms that share a line, only the one with the hole gives the shift. They differ in the gas, so a step to another member can include a change of atom.", "r²SCAN": -0.1, "HSE06": -0.11, "PBEsol": -0.15}, {"member": "dried amorphous SiO₂, with strained, exposed Si and 1.4 free OH per nm²", "note": "1s of C in aniline, bonded to H and 2 C; counted from free aniline's C bonded to H and 2 C (the one at 289.86 eV in r²SCAN, 1.39 and 1.40 Å from its heavy neighbours); its sort is unchecked against measurements. Of its like atoms that share a line, only the one with the hole gives the shift. They differ in the gas, so a step to another member can include a change of atom.", "r²SCAN": 0.82, "HSE06": 0.81, "PBEsol": 0.74}], "agreement": {"margin": 0.1, "all methods": {"on_each_member's_sign": {"agree": 2, "disagree": 0, "too_close_to_tell": 1}, "on_each_pair's_order": {"agree": 3, "disagree": 0}}, "HSE06 against r²SCAN": {"on_each_member's_sign": {"agree": 2, "disagree": 0, "too_close_to_tell": 1}, "on_each_pair's_order": {"agree": 3, "disagree": 0}, "mean_difference": -0.0133, "mean_absolute_difference_as_percent_of_the_mean_size": 1.9, "mean_absolute_difference_in_changes_between_members_as_percent_of_their_mean_size": 0.5}, "PBEsol against r²SCAN": {"on_each_member's_sign": {"agree": 2, "disagree": 0, "too_close_to_tell": 1}, "on_each_pair's_order": {"agree": 3, "disagree": 0}, "mean_difference": -0.0633, "mean_absolute_difference_as_percent_of_the_mean_size": 9.2, "mean_absolute_difference_in_changes_between_members_as_percent_of_their_mean_size": 1.5}}}]}